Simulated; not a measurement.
{"formula": "EuO", "space_group": "Fm-3m", "property": "the electronic and static permittivities, Born charges and optical vibrations at Γ", "method": {"name": "the dielectric response, starting from the crystal as relaxed in r²SCAN0", "program": "our DFT code", "run_in": "PBEsol+U", "as_run": ["A magnet's response isn't set up here in r²SCAN0, and r²SCAN gave no gap of 0.3 eV or more, so the crystal was relaxed again in PBEsol+U, with a U of 8.8 eV on Eu. Its cell is then 0.2% smaller, and its gap on the k-mesh is 0.81 eV."], "in_general": "Perturbation theory gives the electronic permittivity and, except in most magnets, the Born charges. Where it can't take the ground state's functional, another stands in. Harmonic vibrations give the ions' part. Against measurements, r²SCAN's electronic permittivity was typically 5% off (HSE06's 2%), at worst 31% high or 66% low, and the top frequency 3%. Across 120 crystals, r²SCAN's static permittivity was typically 4% off below 20, and 21% above. Our DFT code gives the electrons' response and force constants. A repeat uses VASP. Our own scripts take slopes where runs give only forces or Berry phases, impose symmetry and sum rules, find the modes, and apply Gonze and Lee's formulas.", "caveats": ["In our tests on other crystals, without a U, PBEsol's electronic permittivity was typically 10% above measurement, and more at narrow gaps.", "In our tests r²SCAN's ε∞ was 7% above measurement in GaAs, but 29% in Cu₂O, whose band edge has d states."]}, "caution": "Some of these results are doubtful; see the notes after them.", "structure": {"cell": {"a": 5.115}, "sites": [["Eu", "4a", 0, 0, 0], ["O", "4b", 0.5, 0.5, 0.5]], "relaxed_in": "r²SCAN0", "starting_structure": "a measured one from the Crystallography Open Database"}, "values": {"electronic_permittivity": 5.61, "static_permittivity": 34.3, "refractive_index": 2.369, "birefringence": 0, "lowest_optical_vibration_at_Γ_in_cm⁻¹": 166, "highest_vibration_at_Γ_without_the_longitudinal_shift_in_cm⁻¹": 166, "highest_vibration_at_Γ_with_the_longitudinal_shift_in_cm⁻¹": 409}, "notes_on_the_results": {"notes": ["A magnet's response isn't set up here in r²SCAN0, and r²SCAN gave no gap of 0.3 eV or more, so the crystal was relaxed again in PBEsol+U, with a U of 8.8 eV on Eu. Its cell is then 0.2% smaller, and its gap on the k-mesh is 0.81 eV. In our tests on other crystals, without a U, PBEsol's electronic permittivity was typically 10% above measurement, and more at narrow gaps.", "Our DFT code calculated the response to a field and the vibrations at Γ by perturbation theory in PBEsol+U, for the relaxed crystal, in its magnetic order. The k-mesh may be coarse for the vibrations. It wasn't refined further, since a small error in their forces would change the static permittivity by under 4%.", "Electronic permittivity ε∞, with the ions held: 5.61. Well below the gap and above the vibrations, the mean gives a refractive index of 2.369. In PBEsol+U, whose gaps are usually too narrow, the least direct gap is only 1.11 eV, so the index and the figures that follow from it may be too large. In our tests r²SCAN's ε∞ was 7% above measurement in GaAs, but 29% in Cu₂O, whose band edge has d states.", "Born charges in e, as means over directions: Eu +2.78, O −2.78.", "Static permittivity, with the ions free and the cell held: 34.3. The ions' part comes from the vibration at 166 cm⁻¹, whose kinetic energy is 90% O.", "Optical vibrations at Γ, without the longitudinal shift, in cm⁻¹: 166* (×3). Those marked * are infrared-active. With the field that a long polar wave brings, the highest frequency in any direction is 409 cm⁻¹."], "on_the_method": {"caveats": ["Our DFT code calculated the response to a field and the vibrations at Γ by perturbation theory in PBEsol+U, for the relaxed crystal, in its magnetic order. The k-mesh may be coarse for the vibrations. It wasn't refined further, since a small error in their forces would change the static permittivity by under 4%.", "In PBEsol+U, whose gaps are usually too narrow, the least direct gap is only 1.11 eV, so the index and the figures that follow from it may be too large."]}}, "run_times": {"this_calculation": ["Our DFT code, r²SCAN single point (2 atoms, 7×7×7 k-mesh, spin-polarised): 3 s on 4 vCPUs (Intel Xeon).", "Our DFT code, r²SCAN relaxation, 2 runs (2 atoms, spin-polarised): 28 s (14×14×14 k-mesh, 5 steps) and 30 s (19×19×19 k-mesh, 2 steps) on 4 vCPUs (Intel Xeon).", "Our DFT code, PBEsol+U single point, 3 runs (2 atoms, spin-polarised): from 2 s (10×10×10 k-mesh) to 9 s (14×14×14 k-mesh) on 4 vCPUs (Intel Xeon), summing to 14 s.", "Our DFT code, PBEsol+U relaxation (2 atoms, 8×8×8 k-mesh, spin-polarised, 4 steps): 4 s on 4 vCPUs (Intel Xeon).", "Our DFT code, PBEsol+U single point with band energies, 2 runs (2 atoms, 10×10×10 k-mesh, spin-polarised): 3 s (bands at 132 k-points) and 3 s (bands at 12 k-points) on 4 vCPUs (Intel Xeon).", "Our DFT code, PBEsol+U DFPT Γ-point phonons, permittivity and Born charges with their ground state (2 atoms, 9×9×9 k-mesh, 10×10×10 k-mesh for the field's response in a reduced basis, spin-polarised): 37 s on 4 vCPUs (Intel Xeon).", "Together these used 8.1 vCPU-minutes."]}}